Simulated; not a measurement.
{"formula": "Rb2CuI2Cl2", "space_group": "Cmce", "property": "electric field gradients and quadrupole couplings", "method": {"name": "r²SCAN+U+rVV10 (U = 3 eV on Cu)", "program": "dft", "known_error": "In our tests on 74 crystals, none a known magnet or with a U, 83 quadrupole couplings lay typically 10% from the measured ones, but small ones can be far off, and in four salts with nearly degenerate d orbitals Fe's Mössbauer splittings were mostly 1.6 to 3 times too large."}, "notes": ["The gradients are for atoms at rest. Vzz is the tensor's principal value of largest size. A coupling is the size of eQVzz/h, for the isotope's tabulated quadrupole moment Q (Stone, IAEA, INDC(NDS)-0833, 2021).", "Spin–orbit coupling is left out, which can move the gradients at and beside I. In our tests it moved some heavy elements' by next to nothing, and Bi's in Bi₂Se₃ by over half.", "The gradients are those of the magnetic state, whose order, uneven filling of the orbitals or slight distortion can give a site a gradient or an asymmetry that the structure's symmetry forbids. Where it makes a site's atoms differ, the largest is given. An NQR line leaves out the hyperfine field of that order, which would split it.", "The remaining notes are on the crystal's structure and ground state.", "In our tests on five chlorides and bromides, the gap in r²SCAN with a U was up to 1.5 eV too narrow.", "With spin–orbit coupling a gap in r²SCAN+U+rVV10 is usually too narrow, so it needn't be nearer the real one than the gap without.", "r²SCAN+U+rVV10 can choose the wrong magnetic order, or give one to a crystal that really has none."], "caution": "The crystal's structure or ground state is in some doubt; see the notes after the results.", "structure": {"cell": {"a": 17.135, "b": 7.325, "c": 7.326}, "sites": [["Rb", "8d", 0.3756, 0, 0], ["Cu", "4a", 0, 0, 0], ["I", "8d", 0.1601, 0, 0], ["Cl", "8f", 0, 0.2171, 0.2172]], "relaxed_in": "r²SCAN+U+rVV10 (U = 3 eV on Cu)", "starting_structure": "a calculated one, made by putting other elements into a structure from the Materials Project or the Crystallography Open Database and relaxing it with the learned potential PET-OMat"}, "values": {"sites": {"Rb": {"Vzz_1e21_V_per_m2": 1.31, "asymmetry": 0.01, "isotope": "87Rb", "quadrupole_coupling_size_MHz": 4.23, "highest_NQR_line_MHz": 2.12}, "Cu": {"Vzz_1e21_V_per_m2": -7.95, "asymmetry": 0.26, "Vzz_axis": "at 90° to its shortest bond (to Cl)", "isotope": "63Cu", "quadrupole_coupling_size_MHz": 42.3, "highest_NQR_line_MHz": 21.4}, "I": {"Vzz_1e21_V_per_m2": 40.0, "asymmetry": 0.16, "isotope": "127I", "quadrupole_coupling_size_MHz": 666, "highest_NQR_line_MHz": 199}, "Cl": {"Vzz_1e21_V_per_m2": 14.7, "asymmetry": 0.27, "isotope": "35Cl", "quadrupole_coupling_size_MHz": 29.0, "highest_NQR_line_MHz": 14.7}}}, "ground_state": {"method": "r²SCAN+U+rVV10", "program": "dft", "energy_above_hull_meV_per_atom": 21, "magnetic_order": "antiferromagnetic"}, "notes_on_the_results": {"notes": ["By Löwdin's projections, Cu's d orbitals hold 9.55 electrons, and dxy + dx²−y² − (dxz + dyz)/2 − dz² is −0.39, with z along the axis of Vzz. These counts move charge from anions to cations, so they compare only between sites with like neighbours, and to about 0.03 electron. A positive imbalance makes Vzz more positive, but uneven p orbitals, which aren't counted, often outweigh it.", "The remaining notes are on the crystal's structure and ground state.", "The electrons with a U may settle in several states, and this is the lowest that a search found in this cell.", "The ground state's band edges weren't searched for again with spin–orbit coupling, so its gap with that may be too wide."]}, "run_times": {"this_property": ["r²SCAN+U+rVV10 single point with electric field gradients (28 atoms, 48 k-points, spin-polarised): 78 s on 16 vCPUs (Intel Xeon).", "r²SCAN+U+rVV10 single point (28 atoms, 48 k-points, spin-polarised): 97 s on 16 vCPUs (Intel Xeon).", "Together these used 47 vCPU-minutes."]}}